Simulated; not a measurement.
{"formula": "Sr3Ir2Sb4", "space_group": "C2/m", "property": "relaxed structure and formation energy", "method": {"name": "r²SCAN+rVV10", "program": "dft"}, "notes": ["A learned potential took the relaxation's first steps, and DFT finished it. No distortion of lower symmetry was looked for, except any that an order of spins or orbitals brings, so the crystal may be unstable against one.", "The values with spin–orbit coupling rest on a further run, with no atom moved. All the others leave it out.", "The hull is built from a list of measured and predicted phases of these elements, in the same method. Most of those were relaxed by a learned potential and then loosely by DFT, which in a few left the potential's cell as it was.", "In our tests the cohesive energies of 22 transition metals missed by 0.4 eV per atom on average, and a compound carries its elements' errors in proportion.", "The states at the Fermi level are averaged over about 0.1 eV.", "A label such as Sr1 counts that element's sites, in the structure's order.", "The formation energy is relative to fcc Sr (ferromagnetic in r²SCAN+rVV10, unlike the real metal; the moments lower that metal by about 8 meV per Sr atom), fcc Ir and rhombohedral Sb.", "Our list of phases has no other structure of this formula, so none was compared."], "values": {"formation_energy_eV_per_atom": -0.749, "energy_above_hull_meV_per_atom": 118, "cohesive_energy_eV_per_atom": 4.33, "band_gap_eV": 0.0, "states_at_fermi_level_per_eV_per_atom": 0.38, "unenhanced_sommerfeld_coefficient_mJ_per_K2_per_mol_of_atoms": 0.9, "density_g_per_cm3": 7.78, "volume_Å3_per_atom": 26.92, "magnetic_order": "none", "formation_energy_with_spin_orbit_eV_per_atom": -0.739, "band_gap_with_spin_orbit_eV": 0.0, "states_at_fermi_level_with_spin_orbit_per_eV_per_atom": 0.4, "dimensions_of_bonding": 3, "is_polar": false, "nearest_neighbours_Å": {"Ir–Sb": 2.62, "Sr–Ir": 3.28, "Sr–Sb": 3.31}, "neighbours": {"Sr1": "8 Sb (4 at 3.31, 2 at 3.39 and 2 at 3.91 Å) and 4 Sr at 4.19 Å", "Sr2": "4 Ir (1 at 3.28, 2 at 3.41 and 1 at 3.69 Å), 8 Sb at 3.31 to 3.71 Å and 3 Sr (1 at 3.83 and 2 at 4.19 Å)", "Ir": "4 Sb (3 at 2.62 and 1 at 2.67 Å), 2 Ir at 3.09 Å and 4 Sr (1 at 3.28, 2 at 3.41 and 1 at 3.69 Å)", "Sb1": "3 Ir at 2.62 Å, 6 Sr at 3.39 to 3.71 Å and 1 Sb at 3.59 Å", "Sb2": "1 Ir at 2.67 Å, 2 Sb at 3.28 Å and 6 Sr (4 at 3.31, 1 at 3.47 and 1 at 3.91 Å)"}, "lowest_mixture_of_other_formulas": [{"formula": "Sr5Sb4", "space_group": "Cmce", "share_of_atoms": 0.6, "formation_energy_eV_per_atom": -1.254, "structure_is_by_analogy": true}, {"formula": "IrSb2", "space_group": "P2_1/c", "share_of_atoms": 0.267, "formation_energy_eV_per_atom": -0.43, "structure_is_from": "the Materials Project"}, {"formula": "Ir", "share_of_atoms": 0.133}], "energy_above_that_mixture_meV_per_atom": 118}, "structure": {"cell": {"a": 12.063, "b": 4.626, "c": 9.133, "beta": 108.08}, "sites": [["Sr", "2a", 0, 0, 0], ["Sr", "4i", 0.3813, 0, 0.3037], ["Ir", "4i", 0.299, 0, 0.6142], ["Sb", "4i", 0.1006, 0, 0.3907], ["Sb", "4i", 0.2943, 0, 0.904]], "relaxed_in": "r²SCAN+rVV10", "before_relaxation": {"source": "a calculated one from the Alexandria database", "space_group": "C2/m", "cell": {"a": 12.088, "b": 4.682, "c": 9.226, "beta": 107.17}, "sites": [["Sr", "2a", 0, 0, 0], ["Sr", "4i", 0.381, 0, 0.3026], ["Ir", "4i", 0.2985, 0, 0.6126], ["Sb", "4i", 0.1005, 0, 0.3912], ["Sb", "4i", 0.2942, 0, 0.9034]]}}, "notes_on_the_results": {"notes": ["No lower state came from starting with parallel or opposed spins."], "on_the_method": {"known_error": "On compounds with a large volume per atom in our tests, it missed measured formation enthalpies by 0.06 eV per atom and volumes by 1.7% on average. Its competing phases and elements may have used any of our builds. Put on one zero, their energies agreed within 0.13 meV per atom in nine of ten, but about one magnetic run in fifty ended in another state."}}, "run_times": {"relaxation_and_ground_state": ["The learned potential PET-MAD, first guess at the structure, which DFT may not use (9 atoms): 12 s on 4 vCPUs (AMD EPYC).", "r²SCAN+rVV10 single point, 4 runs (9 atoms): from 9 s (36 k-points, spin-polarised) to 9 s (150 k-points, light settings) on 4 vCPUs (AMD EPYC), summing to 36 s.", "r²SCAN+rVV10 single point, 8 runs: from 10 s (9 atoms, 144 k-points, spin-polarised, light settings) to 19 s (18 atoms, 72 k-points, spin-polarised, light settings) on 16 vCPUs (AMD EPYC), summing to 1.8 min.", "r²SCAN+rVV10 relaxation (9 atoms, 180 k-points, 6 steps): 14 s on 16 vCPUs (AMD EPYC).", "r²SCAN+rVV10 single point with band energies (9 atoms, 200 k-points, bands at 282 k-points): 15 s on 16 vCPUs (AMD EPYC).", "r²SCAN+rVV10 single point with density of states (9 atoms, 100 k-points, 800-point k-mesh for the density of states): 13 s on 16 vCPUs (AMD EPYC).", "r²SCAN+rVV10+SOC single point with density of states (9 atoms, 100 k-points, 800-point k-mesh for the density of states): 46 s on 16 vCPUs (AMD EPYC).", "Together these used 55 vCPU-minutes."]}}